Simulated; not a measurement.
{"material": "ZnS with Ca on 8.33% of the cation sites, stress-free", "series": ["Wurtzites with 4 Ca on cation sites, in a cell of 48 formula units, stress-free: the host changes", "ZnS with 4 X on cation sites, in a cell of 48 formula units, stress-free: the element X changes", "ZnS with n Ca on cation sites, in a cell of 48 formula units, stress-free: the number n changes"], "method": "Plane-wave PAW DFT in our DFT code, with static nuclei, in a neutral periodic cell of 48 formula units, Zn44Ca4S48. Structures were searched with the learned potential PET-MAD, which also proposed the steps, and relaxed on r²SCAN+rVV10's forces at the k-point (¼, ¼, ¼). Values in r²SCAN, PBEsol and LDA are each relaxed again in that functional, on its own lattice, and HSE06's are single points on the r²SCAN+rVV10 structures. Energies, gaps and charges are taken on four k-points that include Γ, after a search for lower electronic states, which also tries spin in the main method, and in the others if the gap is narrow. A gap is between the last filled and the first empty level there, a defect's included. The smooth cutoff is centred at 570 eV, or 510 eV in HSE06. The cell's size and c/a are free, and it keeps its hexagonal shape. The cations are in one fixed quasi-random arrangement. Coordinations are Hoppe's effective ones, with their weighted bond lengths. The dopants' and vacancies' sites aren't searched again in the reversed state, so it can differ in energy. Uniform reversal is a climbing elastic band on which the columns of atoms along c are held in step. The atoms are otherwise free. A barrier is its top over the starting state. That top wasn't tested for a second unstable direction, so a lower way may lie beside it. The polarisation is half the charge that a reversal moves along c, by Berry phases. Those phases, and the images' and the reversed state's energies, are at (¼, ¼, ¼). The steepest slope is the field along c at which the band's own path would run downhill throughout. Nothing is relaxed in a field, so it only estimates the intrinsic coercive field. Real films switch by nuclei and moving walls, at lower fields. The free path holds no atoms, and its barrier depends on the cell's size. It was searched with PET-MAD, on which its way between the saddles rests. The other methods have only the saddle that is highest in the main one.", "known_errors": ["The checks against measurements give mean differences, for r²SCAN+rVV10 unless another method is named. Our marks were set beforehand. A value's is in brackets, and changes between compositions or stresses have to be within 50% of their size, with 80% going the right way.", "The polarisation, against the remanent one of AlScN, AlBN, AlYN, AlGdN, GaScN and ZnMgO films: 7% off on 15 values (mark 10%); the changes are 37% off; 6 of 6 go the right way. This met our marks.", "The steepest slope of a uniform reversal's energy against its polarisation, in stress-free cells, against alloy films' coercive fields: 4.0 times as large on 9 values (mark 50%). This missed our marks. In clamped AlScN it's 6 times. Films switch by nuclei and moving walls.", "That slope's relative changes, against those of coercive fields: the changes are 39% off; 12 of 14 go the right way. This met our marks.", "Barriers have no measured values. Other dopants weren't checked, nor the effects of vacancies.", "VASP's r²SCAN+rVV10 differs by 1% on 6 barriers (of 228 meV per formula unit on average).", "In undoped crystals, on 24 barriers (of 409 meV per formula unit on average), the differences from the RPA are 3% for r²SCAN+rVV10, 4% for r²SCAN, 8% for PBEsol, 4% for LDA and 2% for HSE06.", "The free path is searched twice, the second time harder, and the lower sound one is kept. ", "Our DFT code warns that the Berry phases' mesh is coarse, but 2×2×4 k-points changed 7 polarisations by 0.2% at most.", "Another quasi-random arrangement of the dopants changed 12 uniform barriers by 4% on average, and 19 meV per formula unit at most."], "starting_state": {"r²SCAN+rVV10": {"a_A": 3.856, "c_A": 6.249, "c_over_a": 1.621, "mean_u": 0.3775, "least_and_most_buckling_of_a_column_A": [0.57, 0.82], "volume_per_cation_site_A3": 40.23, "by_element": {"Zn": {"coordination": 4.0, "bond_A": 2.334, "bader_charge_e": 0.97}, "Ca": {"coordination": 4.1, "bond_A": 2.646, "bader_charge_e": 1.5}, "S": {"coordination": 3.9, "bond_A": 2.344, "bader_charge_e": -1.01}}}, "gap_eV": {"r²SCAN+rVV10": 2.77, "HSE06": 3.48}}, "uniform_reversal": {"by the layered hexagonal structure": {"motion": "Each buckled layer flattens, and buckles the other way.", "barrier_meV_per_formula_unit": {"r²SCAN+rVV10": 288.6, "r²SCAN": 288.4, "PBEsol": 280.6, "LDA": 294.6, "HSE06": 281.0}, "polarisation_uC_per_cm2": {"r²SCAN+rVV10": 60.6, "r²SCAN": 60.2, "PBEsol": 61.1, "LDA": 62.5}, "steepest_slope_as_a_field_there_and_back_MV_per_cm": {"r²SCAN+rVV10": [28.4, 28.6], "r²SCAN": [27.9, 28.0], "PBEsol": [32.1, 32.2], "LDA": [34.7, 35.1]}, "reversed_state's_energy_meV_per_formula_unit": {"r²SCAN+rVV10": -0.2, "r²SCAN": -0.2, "PBEsol": -0.2, "LDA": -0.3}, "r²SCAN+rVV10": {"anions'_mean_travel_against_the_cations_A": 1.53, "effective_charge_of_an_anion_over_that_travel_e": -1.99, "images": {"charge_switched_uC_per_cm2": [0.0, 2.4, 6.6, 15.4, 28.7, 44.2, 60.8, 77.3, 92.5, 105.7, 114.6, 118.8, 121.2], "energy_meV_per_formula_unit": [0.0, 8.2, 38.1, 97.4, 183.7, 259.3, 288.7, 259.6, 185.3, 99.1, 39.1, 8.6, -0.2], "largest_force_left_eV_per_A": 0.02}}, "top": {"r²SCAN+rVV10": {"a_A": 3.996, "c_A": 5.817, "c_over_a": 1.456, "mean_u": 0.5001, "least_and_most_buckling_of_a_column_A": [-0.02, 0.01], "volume_per_cation_site_A3": 40.23, "by_element": {"Zn": {"coordination": 3.4, "bond_A": 2.316, "bader_charge_e": 1.0}, "Ca": {"coordination": 4.8, "bond_A": 2.683, "bader_charge_e": 1.49}, "S": {"coordination": 3.5, "bond_A": 2.334, "bader_charge_e": -1.04}}}, "gap_eV": {"r²SCAN+rVV10": 1.98, "HSE06": 2.69}}}}, "lowest_free_path_found": {"search": "PET-MAD relaxed 10 paths, towards 1 reversed state. The one that was kept, by its r²SCAN+rVV10 top, began as the route by the layered hexagonal structure, taken by single columns. It has 22 high summits in PET-MAD, of which r²SCAN+rVV10 refined 1.", "barrier_meV_per_formula_unit": {"r²SCAN+rVV10": 73.5, "r²SCAN": 68.6, "LDA": 75.4, "HSE06": 64.6}, "r²SCAN+rVV10": {"barrier_eV_per_cell": 3.53, "barrier_over_the_lowest_uniform_one": 0.25, "columns_at_the_top": {"under a fifth of the way": 7, "on their way": 1, "over four fifths of the way": 16}}, "top": {"r²SCAN+rVV10": {"a_A": 3.893, "c_A": 6.233, "c_over_a": 1.601, "mean_u": 0.5428, "least_and_most_buckling_of_a_column_A": [-0.81, 0.81], "volume_per_cation_site_A3": 40.91, "by_element": {"Zn": {"coordination": 3.9, "bond_A": 2.333, "bader_charge_e": 0.97}, "Ca": {"coordination": 4.2, "bond_A": 2.667, "bader_charge_e": 1.51}, "S": {"coordination": 3.8, "bond_A": 2.343, "bader_charge_e": -1.02}}}, "gap_eV": {"r²SCAN+rVV10": 2.66, "HSE06": 3.35}}}, "changes": {"from": "ZnS, stress-free", "the barrier to uniform reversal by the layered hexagonal structure, in meV per formula unit": {"r²SCAN+rVV10": -61.1, "r²SCAN": -60.5, "PBEsol": -60.6, "LDA": -67.0, "HSE06": -54.1, "methods_agree_on_the_sign": "yes"}, "the barrier on the lowest free path found, in meV per formula unit": {"r²SCAN+rVV10": -14.3, "r²SCAN": -12.3, "LDA": -14.7, "HSE06": -9.1, "methods_agree_on_the_sign": "yes among these, but there is no value in PBEsol"}, "the polarisation that reverses by the layered hexagonal structure, in μC/cm²": {"r²SCAN+rVV10": -3.6, "r²SCAN": -3.3, "PBEsol": -3.3, "LDA": -3.6, "methods_agree_on_the_sign": "yes"}}, "r²SCAN+rVV10_structure_at_the_top_by_the_layered_hexagonal_structure": {"cell_A": [[11.989, 0.0, 0.0], [0.0, 13.844, 0.0], [0.0, 0.0, 11.634]], "fractional_positions": {"Zn": "0.0068 0.9996 0.9800; 0.1724 0.2527 0.9666; 0.0052 0.1696 0.2030; 0.1619 0.4186 0.2423; 0.9856 0.0024 0.4569; 0.1527 0.2479 0.4733; 0.9980 0.1685 0.7382; 0.1604 0.4157 0.6965; 0.0058 0.4974 0.9525; 0.1731 0.7511 0.9631; 0.0086 0.6619 0.1979; 0.1643 0.9138 0.2403; 0.9844 0.4995 0.4861; 0.1507 0.7475 0.4727; 0.9972 0.6689 0.7395; 0.1587 0.9168 0.6986; 0.3325 0.9993 0.9683; 0.4946 0.2456 0.9436; 0.3300 0.1702 0.2438; 0.4951 0.4052 0.2244; 0.5136 0.2473 0.4996; 0.3247 0.1591 0.6988; 0.3311 0.5021 0.9619; 0.4953 0.7540 0.9954; 0.3267 0.6674 0.2415; 0.4980 0.9278 0.2404; 0.5120 0.7520 0.4438; 0.3319 0.6781 0.6954; 0.5029 0.9125 0.6971; 0.6623 0.9973 0.9614; 0.8343 0.2486 0.9825; 0.6624 0.1657 0.1999; 0.8372 0.4095 0.1998; 0.6812 0.0023 0.4773; 0.8324 0.2476 0.4533; 0.6772 0.1577 0.7361; 0.8374 0.4138 0.7395; 0.6652 0.5006 0.9643; 0.8355 0.7516 0.9919; 0.8365 0.9265 0.2013; 0.6766 0.4986 0.4754; 0.8380 0.7497 0.4414; 0.6732 0.6787 0.7246; 0.8402 0.9162 0.7385", "Ca": "0.3309 0.0013 0.4700; 0.5034 0.4163 0.7221; 0.3305 0.5046 0.4710; 0.6693 0.6617 0.2162", "S": "0.0042 0.0049 0.2124; 0.1675 0.2533 0.2157; 0.9942 0.1631 0.4739; 0.1411 0.4102 0.4658; 0.0004 0.0036 0.7248; 0.1659 0.2511 0.7242; 0.0022 0.1682 0.9675; 0.1699 0.4173 0.9736; 0.9972 0.4992 0.2144; 0.1667 0.7495 0.2129; 0.9944 0.6605 0.4720; 0.1403 0.9098 0.4647; 0.9996 0.5008 0.7243; 0.1631 0.7532 0.7232; 0.0013 0.6665 0.9656; 0.1698 0.9160 0.9744; 0.3284 0.0040 0.2278; 0.4962 0.2437 0.2209; 0.3320 0.1918 0.4741; 0.5198 0.4102 0.4803; 0.3302 0.9931 0.7111; 0.5016 0.2241 0.7219; 0.3320 0.1633 0.9688; 0.4958 0.4141 0.9639; 0.3341 0.4997 0.2268; 0.4822 0.7627 0.2199; 0.3325 0.6953 0.4697; 0.5240 0.9133 0.4720; 0.3136 0.5126 0.7096; 0.5026 0.7490 0.7191; 0.3362 0.6655 0.9679; 0.4962 0.9171 0.9655; 0.6664 0.0000 0.2105; 0.8351 0.2440 0.2187; 0.6703 0.1627 0.4635; 0.8312 0.4109 0.4697; 0.6706 0.9940 0.7286; 0.8327 0.2499 0.7173; 0.6660 0.1672 0.9728; 0.8359 0.4152 0.9697; 0.6640 0.4748 0.2063; 0.8566 0.7618 0.2188; 0.6719 0.6631 0.4624; 0.8333 0.9122 0.4691; 0.6885 0.5151 0.7331; 0.8380 0.7549 0.7145; 0.6661 0.6709 0.9769; 0.8355 0.9183 0.9710"}}, "notes_on_the_results": {"doubts": ["In PBEsol no saddle was found near the free path's top, so it has no value there."]}, "run_times": ["one route's r²SCAN+rVV10 relaxations and elastic bands in our DFT code, with starts and steps from PET-MAD (96 atoms): 1,157 s on 8 vCPUs (AMD EPYC 9755).", "a search for paths with PET-MAD, and its r²SCAN+rVV10 saddles in our DFT code, 2 runs (96 atoms): 2,170 to 7,056 s each on 16 vCPUs (AMD EPYC 9755, Intel Xeon 6975P-C).", "r²SCAN+rVV10 single points in our DFT code, with a search for lower electronic states and Bader charges (96 atoms): 932 s on 8 vCPUs (AMD EPYC 9755).", "the phases, bands and saddle relaxed again in r²SCAN, in our DFT code, with steps from PET-MAD (96 atoms): 1,684 s on 8 vCPUs (AMD EPYC 9755).", "r²SCAN single points in our DFT code, with a search for lower electronic states (96 atoms): 252 s on 8 vCPUs (AMD EPYC 9755).", "the phases, bands and saddle relaxed again in PBEsol, in our DFT code, with steps from PET-MAD (96 atoms): 892 s on 8 vCPUs (AMD EPYC 9755).", "PBEsol single points in our DFT code, with a search for lower electronic states (96 atoms): 101 s on 8 vCPUs (AMD EPYC 9755).", "the phases, bands and saddle relaxed again in LDA, in our DFT code, with steps from PET-MAD (96 atoms): 968 s on 8 vCPUs (AMD EPYC 9755).", "LDA single points in our DFT code, with a search for lower electronic states (96 atoms): 123 s on 8 vCPUs (AMD EPYC 9755).", "HSE06 single points in our DFT code, with a search for lower electronic states (96 atoms): 45 s on one H100.", "r²SCAN+rVV10 single points in our DFT code, with a search for lower electronic states and Berry phases (96 atoms): 285 s on 8 vCPUs (AMD EPYC 9755).", "r²SCAN single points in our DFT code, with a search for lower electronic states and Berry phases (96 atoms): 312 s on 8 vCPUs (AMD EPYC 9755).", "PBEsol single points in our DFT code, with a search for lower electronic states and Berry phases (96 atoms): 257 s on 8 vCPUs (AMD EPYC 9755).", "LDA single points in our DFT code, with a search for lower electronic states and Berry phases (96 atoms): 267 s on 8 vCPUs (AMD EPYC 9755)."]}